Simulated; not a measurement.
{"formula": "Cu2HgSiTe3S", "space_group": "Cm", "property": "point defect", "of": {"defect": "Co on Cu's site"}, "method": {"name": "r²SCAN+rVV10 supercell at one k-point, searched from several starting structures in PBEsol, corrected for its size, and set against HSE06's band edges", "program": "VASP 6.6.1, with our DFT code for the band edges and the permittivity, and pydefect 0.10.1 for the correction", "known_error": "Twenty-nine levels of Ti to Cu, nearly all in tetrahedral semiconductors, were 0.2 eV from measured ones on average, but both in gaps of over 3.5 eV were 0.8 too high; formation energies were 0.5 eV off for Schottky and Frenkel pairs, nearly all in halides, and a like calculation of neutral oxygen vacancies was 0.8 eV off."}, "notes": ["The remaining notes are on the crystal's structure and ground state.", "r²SCAN+rVV10 puts Cu's and Ag's filled d levels too high, so such a compound's gap is typically 0.6 to 1.1 eV too narrow, and can close."], "caution": "Some of these results are doubtful; see the notes after them.", "structure": {"cell": {"a": 8.411, "b": 8.466, "c": 7.002, "beta": 125.91}, "sites": [["Cu", "4b", 0, 0.2233, 0], ["Hg", "2a", 0.5018, 0, 0.4775], ["Si", "2a", 0.0093, 0, 0.455], ["Te", "2a", 0.6353, 0, 0.1895], ["Te", "4b", 0.1296, 0.2261, 0.7465], ["S", "2a", 0.0992, 0, 0.2227]], "relaxed_in": "r²SCAN+rVV10", "starting_structure": "a calculated one from the Open Quantum Materials Database"}, "values": {"host_band_gap_eV": 0.79, "stable_charges": [1, 0], "further_charges_may_be_stable": true, "transition_levels": [{"charges": "+1/0", "above_valence_band_eV": 0.37, "below_conduction_band_eV": 0.42}], "formation_energy_with_fermi_level_at_valence_band_top_eV": {"+1": 0.78, "0": 1.16}, "formation_energy_with_fermi_level_in_mid_gap_eV": 1.16, "growth_for_these_energies": {"favours_the_defect": "most", "chemical_potentials_from_elements_at_0_K_eV": {"Co": -0.75, "Cu": -0.04}, "in_equilibrium_with": ["the phases into which the crystal would decompose, in its place", "solid Cu₄Si from our own calculations", "solid SiS₂ from the Materials Project", "solid Cu₅Si₂S₇ (structure by analogy)", "solid CoSi from the Materials Project"]}, "unpaired_electrons": {"+1": 3, "0": 2}, "capture_of_a_carrier": {"charge_before": 1, "captures": "electron", "zero_phonon_line_eV": 0.42, "relaxation_energy_eV": 0.17, "mean_phonon_energy_meV": 21, "huang_rhys_factor": 8.1, "classical_barrier_to_nonradiative_capture_eV": 0.09, "emission_peak_if_radiative_eV": 0.24, "emission_width_at_300_K_eV": 0.23}}, "ground_state": {"method": "r²SCAN+rVV10", "program": "our DFT code", "energy_above_hull_meV_per_atom": 45, "magnetic_order": "none"}, "notes_on_the_results": {"notes": ["Charges from +4 to −2 were calculated, in a supercell of 48 atoms whose images lie 11.0 Å apart. There, at one mean-value k-point, away from Γ, VASP relaxed 37 defect structures with PBEsol, and then, with r²SCAN+rVV10, the best at each charge that the defect held. A relaxation stops, often at its first step in the second functional, once it is predicted to gain under 4 meV more in the first or 8 meV in the second, and that gain is counted. One that runs out of steps may have up to 50 meV left. The size correction (after Kumagai and Oba) uses a static permittivity of 12.1 to 16.6 by axis, from our DFT code's perturbation theory with r²SCAN. That functional gives this crystal a direct gap of only 0.38 eV, so the permittivity is a rough one, from a coarse k-mesh that avoids the points of high symmetry.", "Aligned by the mean electrostatic potential, HSE06's valence-band top lies 0.44 eV below r²SCAN+rVV10's, and its conduction-band bottom 0.13 eV above r²SCAN+rVV10's, whose gap is 0.22 eV with the supercell's settings. These values leave out spin–orbit coupling, which narrows the ground state's gap by 0.06 eV. Unless it is said below, a deep level stays put while those edges move, so its depth changes by that edge's shift.", "At a charge of +1, with three unpaired electrons and 83% of the atoms' spin on one Co, it has 1 S at 2.27 Å and 3 Te at 2.59 Å, where Cu had 1 S at 2.27 Å and 3 Te at 2.56 to 2.60 Å. At a charge of 0, with two unpaired electrons and 95% of the atoms' spin on one Co, it has 1 S at 2.24 Å and 3 Te at 2.58 Å, where Cu had 1 S at 2.27 Å and 3 Te at 2.56 to 2.60 Å.", "These energies put the crystal 45 meV per atom above its competing phases of other formulas, so it is taken as level with them, which narrows the chemical potentials' range or fixes them.", "At a charge of +1 the defect can capture an electron from the conduction-band bottom, which frees 0.42 eV. The atoms then move, by 3.2 amu^½ Å in mass-weighted distance, and give 0.17 eV to phonons, so the emission peaks at 0.24 eV. Of that relaxation, 0.04 eV is the correction for the cell's size, mostly for the ions' polarisation beyond it. The motion and its forces are only those within the cell. By the forces that set off that motion, the phonons' mean energy is 21 meV, and so the Huang–Rhys factor is 8.1. That makes the band 0.14 eV wide at half its height in the cold, and 0.23 eV at 300 K. The two states' parabolas cross 0.09 eV up, which is the classical barrier to capture without light. Any error in HSE06's gap passes into these energies. Stiff modes rule the phonons' mean energy, so the Huang–Rhys factor is a lower bound. This isn't the light of a transition within Co's own d or f shells, which wasn't calculated. In our tests in GaN, this method's emission peaks were 0.15 to 0.9 eV too low.", "Where Co has a partly filled d or f shell, its levels are less sure, since r²SCAN misplaces such a shell. At a charge of +2 a state with two unpaired electrons lay lowest in PBEsol, but had some of its charge in a band. So the one that was kept, with no unpaired electrons, may be an excited state, and that charge more stable than it seems.", "With the Fermi level at the valence-band top, the formation energy is 3.34 eV at a charge of +4, 1.90 eV at +2 and 4.52 eV at −2. By these runs those charges are never stable, and in a larger cell the defect may not keep them.", "The level (+1/0) lies inside r²SCAN's own valence band, and would leave the gap if it moved with that edge to HSE06's. Only the nearest neighbours are listed, so longer bonds may be left out."]}, "run_times": {"this_property": ["Our DFT code, r²SCAN single point, 2 runs (8 atoms): 10 s (48 k-points) and 29 s (200 k-points) on 4 vCPUs (AMD EPYC).", "Our DFT code, r²SCAN single point with band energies (8 atoms, 120 k-points, bands at 172 k-points): 16 s on 16 vCPUs (AMD EPYC).", "Our DFT code, r²SCAN single point with band energies (8 atoms, 120 k-points, bands at 10 k-points): 18 s on 4 vCPUs (AMD EPYC).", "Our DFT code, HSE06 single point with band energies, 2 runs (8 atoms, 75 k-points): 2.0 min (bands at 2 k-points) and 2.6 min (bands at 5 k-points) on 16 vCPUs (AMD EPYC).", "Our DFT code, HSE06 single point (8 atoms, 75 k-points): 38 s on 16 vCPUs (AMD EPYC).", "Our DFT code, r²SCAN single point with band energies (8 atoms, 100 k-points, bands at 4 k-points): 21 s on 4 vCPUs (Intel Xeon Platinum 8488C).", "Our DFT code, r²SCAN DFPT permittivity and Born charges with their ground state (8 atoms, 45 k-points): 9.5 min on 4 vCPUs (Intel Xeon 6975P-C).", "Our DFT code, r²SCAN DFPT Γ-point phonons with their ground state (8 atoms, 45 k-points): 36 min on 4 vCPUs (AMD EPYC 9R45).", "pydefect, finite-size charge corrections, 38 runs: 2 to 3 s each on 4 vCPUs, summing to 91 s.", "Its runs, timed or not, include those on the perfect crystal, and any on an element, but not those behind its hull of competing phases."]}}